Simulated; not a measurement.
{"formula": "Rb2PaW3O12", "space_group": "R-3m", "property": "relaxed structure and formation energy", "method": {"name": "r²SCAN", "program": "dft", "known_error": "On compounds of Pa to Cm in our tests, with or without rVV10, it missed over 50 measured formation enthalpies by 0.07 to 0.08 eV per atom and 147 volumes by 2.2% on average. Its competing phases and elements may have used any of our builds. Put on one zero, their energies agreed within 0.13 meV per atom in nine of ten, but about one magnetic run in fifty ended in another state."}, "notes": ["A learned potential took the relaxation's first steps, and DFT finished it. No distortion of lower symmetry was looked for, except any that an order of spins or orbitals brings, so the crystal may be unstable against one.", "The values with spin–orbit coupling rest on a further run, with no atom moved. All the others leave it out. With Pa to Cm we haven't tested the coupling's effect on the formation energy against measurement, and it can differ much between functionals and between programs.", "The hull is built from a list of measured and predicted phases of these elements, in the same method. Most of those were relaxed by a learned potential and then loosely by DFT, which in a few left the potential's cell as it was.", "In our tests the cohesive energies of 22 transition metals missed by 0.4 eV per atom on average, and a compound carries its elements' errors in proportion.", "In our tests the cohesive energies of Th to Cm missed by up to 1 eV per atom.", "The states at the Fermi level are averaged over about 0.1 eV.", "A label such as O1 counts that element's sites, in the structure's order.", "The formation energy is relative to bcc Rb, tetragonal Pa, bcc W and O₂ molecules.", "Our list of phases has no other structure of this formula, so none was compared.", "Few compounds of Pa have been made, so a missing competing phase is likelier than usual.", "Protactinium has no stable isotope, so this crystal is radioactive."], "structure": {"cell": {"a": 7.341, "c": 18.838}, "sites": [["Rb", "6c", 0, 0, 0.373], ["Pa", "3a", 0, 0, 0], ["W", "9d", 0.5, 0, 0.5], ["O", "18h", 0.1222, 0.8778, 0.1787], ["O", "18h", 0.1405, 0.8595, 0.934]], "relaxed_in": "r²SCAN", "before_relaxation": {"source": "a calculated one from the Alexandria database", "space_group": "R-3m", "cell": {"a": 7.477, "c": 19.081}, "sites": [["Rb", "6c", 0, 0, 0.3811], ["Pa", "3a", 0, 0, 0], ["W", "9d", 0.5, 0, 0.5], ["O", "18h", 0.1242, 0.8758, 0.1805], ["O", "18h", 0.1369, 0.8631, 0.9337]]}}, "values": {"formation_energy_eV_per_atom": -2.612, "energy_above_hull_meV_per_atom": 46, "cohesive_energy_eV_per_atom": 6.27, "band_gap_eV": 0.0, "states_at_fermi_level_per_eV_per_atom": 0.35, "unenhanced_sommerfeld_coefficient_mJ_per_K2_per_mol_of_atoms": 0.82, "density_g_per_cm3": 6.49, "volume_Å3_per_atom": 16.28, "magnetic_order": "none", "formation_energy_with_spin_orbit_eV_per_atom": -2.613, "band_gap_with_spin_orbit_eV": 0.0, "states_at_fermi_level_with_spin_orbit_per_eV_per_atom": 0.34, "dimensions_of_bonding": 3, "is_polar": false, "nearest_neighbours_Å": {"W–O": 1.91, "Pa–O": 2.18, "Rb–O": 3.16}, "neighbours": {"Rb": "15 O at 3.16 to 3.75 Å [3 more O at 3.98 Å]", "Pa": "6 O at 2.18 Å [PaO₆ octahedron]", "W": "6 O (4 at 1.91 and 2 at 1.93 Å) [WO₆ octahedron]", "O1": "2 W at 1.91 Å (147° apart) and 2 Rb at 3.45 and 3.75 Å", "O2": "1 W at 1.93 Å, 1 Pa at 2.18 Å and 3 Rb (1 at 3.16 and 2 at 3.72 Å)"}, "shortest_distances_of_other_pairs_Å": {"W–W": 3.67, "Pa–W": 3.79}, "lowest_mixture_of_other_formulas": [{"formula": "Rb2W2O7", "space_group": "P2_1/c", "share_of_atoms": 0.472, "formation_energy_eV_per_atom": -2.39, "structure_is_from": "the Materials Project"}, {"formula": "RbW3O9", "space_group": "P6_3/mcm", "share_of_atoms": 0.328, "formation_energy_eV_per_atom": -2.379}, {"formula": "Pa2O5", "space_group": "R-3m", "share_of_atoms": 0.194, "formation_energy_eV_per_atom": -3.848, "structure_is_from": "our own calculations"}, {"formula": "W", "share_of_atoms": 0.005}], "energy_above_that_mixture_meV_per_atom": 46}, "notes_on_the_results": {"notes": ["Through its 6 O, Pa shares corners with 6 W. Through its 6 O, W shares corners with 2 Pa and 4 W (W–O–W 147°). That count leaves out Rb.", "No lower state came from starting with parallel or opposed spins. The first, coarse run had moments, which died in the relaxation.", "Its Fermi level lies about 0.2 eV above a gap of about 2.5 eV, with 1 electron between them for every 18 atoms."]}, "run_times": {"relaxation_and_ground_state": ["The learned potential PET-MAD, first guess at the structure, which DFT may not use (18 atoms): 14 s on 4 vCPUs (Intel Xeon).", "r²SCAN single point, 5 runs (18 atoms): from 17 s (98 k-points, light settings) to 37 s (98 k-points, spin-polarised, light settings) on 4 vCPUs (Intel Xeon), summing to 2.0 min.", "r²SCAN single point, 6 runs: from 12 s (18 atoms, 7×7×7 k-mesh) to 86 s (36 atoms, 64 k-points, spin-polarised, light settings) on 16 vCPUs (Intel Xeon), summing to 3.9 min.", "r²SCAN relaxation, 3 runs (18 atoms, 4 steps): from 12 s to 18 s (both of those: 5×5×5 k-mesh, spin-polarised) on 16 vCPUs, summing to 45 s.", "r²SCAN single point with band energies (18 atoms, 196 k-points, bands at 101 k-points): 24 s on 16 vCPUs (Intel Xeon).", "r²SCAN single point with density of states (18 atoms, 4×4×4 k-mesh, 8×8×8 k-mesh for the density of states): 13 s on 16 vCPUs (Intel Xeon).", "r²SCAN+SOC single point with density of states (18 atoms, 4×4×4 k-mesh, 8×8×8 k-mesh for the density of states): 46 s on 16 vCPUs (Intel Xeon).", "Together these used 1.7 vCPU-hours."]}}